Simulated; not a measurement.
{"formula": "C12H14Cl4CuF2N2", "space_group": "P2_1/c", "property": "orbital make-up of the electronic states", "method": {"name": "r²SCAN+rVV10, with Löwdin's projections of the states", "program": "our DFT code", "known_error": "In our tests on 61 crystals, our DFT code and VASP agreed within 0.05 eV on a centre and 1 point on a share nine times in ten, but another choice of orbitals often changes a share by 10 to 60% of itself, and typically moves a centre by 0.1 eV, or by 0.3 for an early metal's d and 0.7 for a metal's p."}, "notes": ["Our DFT code projects the states on free atoms' orbitals, made orthogonal by Löwdin's method, and our own script averages over energy, so counts and shares are approximate.", "A shell's centre is the mean energy of the middle 80% of its filled states, over all its element's atoms, and its marks are the means around their 10% and 90% points. Its count includes its share of the bonds, so a formally empty shell has one too.", "Energies are from the valence-band top, and states are counted down to −12 eV. A shell may have gaps between its marks, so its centre is a mean and needn't be a level. Weight in a distant band can pull a mark far out, and the centre too.", "The shares of the highest filled and the lowest empty state are means over any states that are degenerate with them. Those within 0.3 eV can differ, since a flatter band nearby can outweigh that state.", "The rest of the states lies in shells that aren't named, such as most elements' outer s, or in no orbital, as between the atoms. Most metals' empty p shells aren't projected on, so their neighbours' counts and shares take in part of that weight.", "The remaining notes are on the crystal's structure and ground state.", "r²SCAN binds monovalent Cu in halides too weakly against divalent Cu and the metal, by 0.3 to 0.5 eV for each Cu atom in our tests against measurement. So it makes the real CuCl, CuBr and CuI unstable, and halides with less Cu too stable.", "Without a U, the gap in r²SCAN+rVV10 of a compound with moments on an open d shell can be several times too narrow.", "r²SCAN+rVV10 can choose the wrong magnetic order, or give one to a crystal that really has none."], "caution": "Some of these results are doubtful; see the notes after them.", "structure": {"cell": {"a": 15.082, "b": 7.229, "c": 7.019, "beta": 97.5}, "sites": [["N", "4e", 0.1493, 0.0263, 0.523], ["H", "4e", 0.1108, 0.5611, 0.0958], ["H", "4e", 0.1344, 0.003, 0.3766], ["H", "4e", 0.1299, 0.1617, 0.5451], ["H", "4e", 0.227, 0.7009, 0.2947], ["H", "4e", 0.279, 0.2147, 0.3882], ["H", "4e", 0.3897, 0.7127, 0.4203], ["H", "4e", 0.4416, 0.2026, 0.5131], ["Cu", "2a", 0, 0, 0], ["C", "4e", 0.2448, 0.0079, 0.5866], ["C", "4e", 0.2744, 0.6144, 0.2332], ["C", "4e", 0.3036, 0.121, 0.5034], ["C", "4e", 0.3649, 0.6209, 0.3035], ["C", "4e", 0.3941, 0.1149, 0.5725], ["C", "4e", 0.4223, 0.504, 0.2228], ["Cl", "4e", 0.0208, 0.71, 0.2632], ["Cl", "4e", 0.152, 0.0388, 0.0665], ["F", "4e", 0.5101, 0.5045, 0.2938]], "relaxed_in": "r²SCAN+rVV10", "starting_structure": "a measured one from the Crystallography Open Database"}, "values": {"filled_shells": {"N 2p": {"electrons_per_atom": 3.9, "centre_eV": -8.49, "lower_mark_eV": -9.9, "upper_mark_eV": -5.3}, "H 1s": {"electrons_per_atom": 0.6, "centre_eV": -7.09, "lower_mark_eV": -10.1, "upper_mark_eV": -4.0}, "Cu 3d": {"electrons_per_atom": 9.4, "centre_eV": -2.23, "lower_mark_eV": -3.9, "upper_mark_eV": -0.9}, "C 2p": {"electrons_per_atom": 2.8, "centre_eV": -5.46, "lower_mark_eV": -10.2, "upper_mark_eV": -1.5}, "Cl 3p": {"electrons_per_atom": 5.6, "centre_eV": -2.24, "lower_mark_eV": -4.1, "upper_mark_eV": -1.0}, "F 2p": {"electrons_per_atom": 5.3, "centre_eV": -6.44, "lower_mark_eV": -9.6, "upper_mark_eV": -3.6}}, "shares_within_0.3_eV_of_the_valence_band_top_percent": {"Cl 3p": 67, "Cu 3d": 30, "C 2p": 2, "the rest": 2}, "shares_within_0.3_eV_of_the_conduction_band_bottom_percent": {"Cu 3d": 52, "Cl 3p": 45, "C 2p": 1, "the rest": 3}, "shares_of_the_highest_filled_state_percent": {"Cl 3p": 64, "Cu 3d": 34, "the rest": 1}, "shares_of_the_lowest_empty_state_percent": {"Cu 3d": 53, "Cl 3p": 43, "the rest": 3}, "other_spins_edge_below_the_valence_band_top_eV": 0.37, "other_spins_edge_above_the_conduction_band_bottom_eV": 2.49, "top_and_bottom_have_opposite_spins": true}, "ground_state": {"method": "r²SCAN+rVV10", "program": "our DFT code", "energy_above_hull_meV_per_atom": 167, "magnetic_order": "ferromagnetic", "kind_of_order_is_decided_in_this_method": false}, "notes_on_the_results": {"notes": ["What a shell has below the lowest energy that is counted, as in the 2s bands of N, O and F, is left out, so its count can be short. That limit may run through a band here, so the marks and centres of H 1s and C 2p may depend on it.", "The remaining notes are on the crystal's structure and ground state.", "Its volume ends 6% smaller than in the measured structure from which it began. The calculation leaves out thermal and zero-point expansion.", "The magnetic order is undecided, since the lowest states are too close to rank with confidence."]}, "run_times": {"this_property": ["Our DFT code, r²SCAN+rVV10 single point with density of states (70 atoms, 60 k-points, 256-point k-mesh for the density of states, spin-polarised): 6.4 min on 16 vCPUs (AMD EPYC)."]}}